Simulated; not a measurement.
{"formula": "ZnAl2Te2Se2", "space_group": "P1", "property": "Pockels effect", "method": {"name": "r²SCAN perturbation theory for χ⁽²⁾, the Raman tensors and the Born charges, and r²SCAN+rVV10 finite displacements for the vibrations at Γ, in a clamped cell at 0 K and at low optical frequency", "program": "The DFT code, with our own scripts for combining those by Veithen, Gonze and Ghosez's formula", "known_error": "In our tests on ten bulk crystals with gaps over 1.5 eV in r²SCAN, a main entry was typically 16% from the measured one and 0.6 to 1.3 times it, but three or four times off against films of AlN and GaN, and other entries were rougher."}, "notes": ["r is in Voigt's notation, with x along a, y along b and z normal to both. Symmetry gives the entries that aren't listed, and all change sign in the inverted crystal.", "Each largest value is over all polarisations of the light and directions of the field. The field's sense, which isn't given, is the one that makes r positive, and its parts' signs follow that.", "A field E changes the refractive index n by −n³rE/2.", "The electrons' and the ions' parts are given for the six largest entries only.", "The values leave out spin–orbit coupling.", "The remaining notes are on the crystal's structure and ground state.", "The gap in r²SCAN+rVV10 is typically 20 to 30% too narrow, by our tests.", "With spin–orbit coupling a gap in r²SCAN+rVV10 is usually too narrow, so it needn't be nearer the real one than the gap without."], "structure": {"cell": {"a": 5.733, "b": 5.808, "c": 6.93, "alpha": 113.56, "beta": 114.03, "gamma": 90.07}, "sites": [["Zn", "1a", 0, 0, 0], ["Al", "1a", 0.502, 0.4652, 0.0053], ["Al", "1a", 0.726, 0.2356, 0.5032], ["Te", "1a", 0.1307, 0.6093, 0.7305], ["Te", "1a", 0.8967, 0.8536, 0.275], ["Se", "1a", 0.3724, 0.3689, 0.259], ["Se", "1a", 0.6094, 0.1067, 0.7481]], "relaxed_in": "r²SCAN+rVV10", "starting_structure": "a calculated one from the Open Quantum Materials Database"}, "values": {"largest_r_pm_per_V": 3.67, "largest_n3r_pm_per_V": 61.3, "largest_n3r_over_the_permittivity_along_the_field_pm_per_V": 6.65, "of_the_largest_r": {"light_polarised": "at θ = 53° from z and φ = 41° from x", "field": "at θ = 52° from z and φ = 43° from x", "electrons_part_pm_per_V": 3.17, "ions_part_pm_per_V": 0.51, "clamped_permittivity_along_the_field": 9.22, "vibrations_that_give_most": [{"frequency_cm-1": 121, "part_pm_per_V": 0.42, "kinetic_energy": "61% on Se and 28% on Te"}, {"frequency_cm-1": 290, "part_pm_per_V": -0.21, "kinetic_energy": "83% on Al and 14% on Te"}, {"frequency_cm-1": 74, "part_pm_per_V": 0.16, "kinetic_energy": "42% on Te, 30% on Se and 24% on Zn"}]}, "r_pm_per_V": {"r52": -2.66, "r41": -2.65, "r63": -2.51, "r22": -0.59, "r43": -0.53, "r53": -0.52, "r32": -0.45, "r42": 0.43, "r11": -0.43, "r23": 0.36, "r51": -0.32, "r13": -0.26, "r31": -0.25, "r33": 0.17, "r21": 0.16, "r12": -0.1, "r62": 0.09, "r61": -0.08}, "electrons_parts_pm_per_V": {"r52": -2.39, "r41": -2.35, "r63": -2.43, "r22": -0.44, "r43": -0.42, "r53": -0.26}, "ions_parts_pm_per_V": {"r52": -0.27, "r41": -0.3, "r63": -0.09, "r22": -0.15, "r43": -0.11, "r53": -0.25}, "refractive_indices_for_light_polarised": {"at θ = 83° from z and φ = 179° from x": 2.543, "at θ = 54° from z and φ = 85° from x": 2.557, "at θ = 37° from z and φ = −82° from x": 2.603}}, "ground_state": {"method": "r²SCAN+rVV10", "program": "dft", "energy_above_hull_meV_per_atom": 17, "magnetic_order": "none"}, "notes_on_the_results": {"notes": ["The electrons' response keeps r²SCAN's own gap, which is about 2.4 eV on its k-mesh, though a mesh can miss the band edges. The cell is clamped, as above its acoustic resonances, so the part that a piezoelectric strain adds is left out.", "The product n³r is largest for about the same light and field as r.", "The ratio of n³r to the clamped permittivity along the field is largest for about the same light and field as r."]}, "run_times": {"this_property": ["r²SCAN DFPT Raman tensors and χ⁽²⁾ with their ground state (7 atoms, 4×4×4 k-mesh, 294-point k-mesh for the density and further k-points of its own for the field's response): 5.5 min on 16 vCPUs (AMD EPYC).", "r²SCAN+rVV10 finite-difference Γ-point phonons with their ground state (7 atoms, 96 k-points): 2.2 min on 16 vCPUs (Intel Xeon).", "r²SCAN DFPT permittivity and Born charges with their ground state (7 atoms, 96 k-points, 180-point k-mesh for the density and further k-points of its own for the field's response): 61 s on 16 vCPUs (AMD EPYC).", "Together these used 2.3 vCPU-hours."]}}